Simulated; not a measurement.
{"material": "amorphous In₇₅Ga₂₅ oxide", "nominal_atomic_percent": {"Ga": 10.0, "In": 30.0, "O": 60.0}, "how_its_cells_were_made": "The learned potential PET-MAD-S 1.6 cooled 6 melts of about 100 atoms (starting temperature 3300 to 3700 K) at 73 to 240 K/ps, with its pressure corrected to DFT's, to 45% of their starting temperature, and then to 300 K in a few ps. VASP, in r²SCAN+rVV10 without spin, then relaxed each glass's atoms and volume at 0 K. Springs kept the hot anions from pairing. So fast a quench leaves more disorder than a real glass has, and the composition may really crystallise or unmix.", "cell": "Number 6 of 6. One cell's values scatter about the glass's.", "atoms_in_the_cell": {"Ga": 10, "In": 30, "O": 60}, "structure": {"method": "A learned potential's quench, last relaxed in r²SCAN+rVV10 by our DFT code.", "cubic_cell_side_angstrom": 10.927, "positions_angstrom": {"Ga": [[7.12, 7.09, 4.89], [8.97, 0.99, 5.37], [8.78, 8.6, 0.19], [3.48, 1.21, 5.69], [8.94, 5.45, 10.29], [0.68, 9.78, 9.83], [1.25, 6.42, 7.5], [5.03, 4.37, 4.31], [10.12, 2.4, 3.1], [8.87, 3.34, 8.27]], "In": [[3.87, 7.3, 2.84], [3.41, 6.98, 9.53], [6.73, 10.69, 1.0], [3.51, 9.95, 7.66], [0.47, 9.65, 6.54], [6.21, 1.92, 7.3], [4.3, 1.47, 2.69], [0.87, 7.45, 0.93], [9.1, 9.47, 3.33], [6.22, 9.99, 4.87], [9.18, 1.64, 10.88], [2.02, 9.89, 3.74], [0.96, 1.61, 8.27], [0.53, 3.51, 5.67], [3.35, 4.05, 6.98], [6.28, 5.18, 7.69], [9.47, 5.79, 2.32], [9.19, 7.44, 7.79], [3.76, 3.76, 10.37], [3.53, 9.5, 0.42], [4.08, 7.42, 5.92], [6.23, 8.64, 8.82], [0.72, 4.54, 9.9], [0.57, 6.95, 4.58], [6.16, 6.56, 0.24], [1.64, 1.46, 0.93], [6.87, 3.64, 1.58], [8.95, 10.74, 8.46], [2.1, 4.47, 2.32], [8.25, 4.32, 4.87]], "O": [[10.47, 5.78, 0.42], [1.88, 8.14, 10.19], [7.23, 0.7, 5.85], [2.71, 7.68, 7.54], [7.95, 1.72, 8.59], [2.29, 5.24, 0.31], [4.72, 0.13, 1.13], [7.31, 1.82, 0.77], [10.65, 2.01, 1.38], [1.9, 2.72, 9.86], [3.72, 5.29, 3.35], [1.57, 5.31, 5.97], [0.82, 6.22, 2.65], [5.47, 6.65, 9.07], [10.76, 5.96, 8.58], [8.94, 7.87, 1.98], [10.61, 9.07, 0.37], [8.41, 10.47, 10.65], [0.77, 3.4, 3.57], [4.76, 5.46, 6.14], [0.05, 7.56, 6.49], [10.61, 3.23, 7.6], [10.57, 0.71, 9.61], [9.7, 3.58, 10.09], [4.43, 0.89, 7.29], [4.23, 2.98, 5.34], [5.42, 4.56, 0.32], [7.82, 9.18, 7.77], [9.59, 2.74, 5.07], [2.43, 8.69, 2.05], [1.99, 10.75, 10.79], [5.43, 7.86, 4.23], [8.76, 3.72, 2.77], [6.73, 8.62, 0.11], [4.51, 0.25, 4.4], [7.59, 6.5, 6.61], [6.66, 5.41, 4.08], [10.1, 0.37, 6.68], [5.67, 3.02, 3.13], [1.61, 10.51, 8.21], [2.05, 2.32, 6.57], [3.19, 2.84, 1.39], [0.1, 9.1, 4.26], [2.53, 5.21, 8.59], [2.6, 7.81, 4.53], [5.18, 9.02, 6.73], [7.92, 4.82, 8.88], [4.31, 7.38, 0.77], [8.51, 7.24, 9.82], [7.81, 5.46, 0.93], [9.63, 0.62, 3.67], [9.53, 5.95, 4.42], [4.92, 3.54, 8.38], [7.99, 8.69, 4.94], [7.38, 3.57, 6.64], [10.4, 9.12, 8.47], [2.32, 10.52, 5.73], [4.36, 9.25, 9.44], [7.17, 10.29, 2.95], [2.26, 0.8, 2.86]]}}, "density": {"method": "The volume that VASP's r²SCAN+rVV10 gave after the learned potential's quench.", "known_error": "It was 4% from the measured density (root mean square) in 45 oxide glasses and dense films.", "g_per_cm3": 6.49}, "thermal_conductivity": {"method": "Calculated by the harmonic theory of Allen and Feldman, in r²SCAN+rVV10 without spin, by our plane-wave PAW DFT code. That relaxed the cell's atoms again at its volume, to 0.003 eV/Å, and found its force constants by perturbation theory, at 500 eV and Γ. They were interpolated to 4×4×4 wavevectors, with the long-ranged forces of the Born charges. A mode's diffusivity sums its couplings to the others by the heat flux, and we gave that sum's delta function a Gaussian's standard deviation of 1 meV, which is four spacings of the lower half of the modes. The modes have Bose–Einstein statistics, and the structure is frozen at every temperature. Anharmonicity, the long free paths of sound waves, any electrons' heat and a film's interfaces are left out.", "known_error": "It usually reads low, and it failed its check on films. For about 55 bulk oxide glasses at room temperature, it gave a median 0.8 of the measured value, and 0.65 to 1.1 for eight in ten. About a quarter of those were measured as diffusivities, which we multiplied by our own heat capacities. For 19 oxide and nitride films the median was 0.8 too, but that range was 0.5 to 1.6, and it predicted the changes between one laboratory's films no better than assuming none. In–Zn and In–Ga–Zn oxides read 0.45 to 0.75, and no oxide of Hf or Zr could be checked. Other temperatures are nearly unchecked, and the cold values can be much lower still, as Si₃N₄'s was at 100 K.", "at_300_k_w_per_m_k": 0.808, "along_x_y_and_z_at_300_k_w_per_m_k": [0.836, 0.797, 0.792], "by_temperature_w_per_m_k": {"100 K": 0.454, "150 K": 0.596, "200 K": 0.693, "250 K": 0.761, "300 K": 0.808, "400 K": 0.865, "500 K": 0.896, "600 K": 0.914}}, "dielectric_response": {"method": "Perturbation theory in r²SCAN+rVV10 by our DFT code, on a shifted 2×2×2 mesh, with the ions' part from the harmonic modes at Γ. One soft mode can dominate that part in a cell.", "known_error": "These weren't themselves checked against measurements. In 356 oxide cells both constants were a median 2% above those of a method in VASP, whose static constant erred by about 25% against measured oxides. That one was 1.6 to 1.8 times too high for five of nine films with much La or Zr, and only 0.4 to 0.6 of the four highest measured constants, those of Nb₂O₅, SrTa₂O₆, LaLuO₃ and a bismuth borate.", "electronic_dielectric_constant": 4.3, "static_dielectric_constant": 16.4, "mean_born_charges_e": {"Ga": 3.04, "In": 3.24, "O": -2.13}}, "notes_on_the_results": {"remarks": ["1 of the 6 melts showed Bragg peaks at first, and ended amorphous only when cooled again, faster."]}, "run_times": ["r²SCAN+rVV10 relaxation, perturbation theory with a field and Allen–Feldman sums in our DFT code (100 atoms): 643 s on 16 vCPUs (AMD EPYC)."]}